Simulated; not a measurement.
{"material": "amorphous Si₄₁H₂₉N₂₅C₅ at 1.886 g/cm³", "family": "covalent amorphous films", "design": {"base": "Si", "second": "N", "second_percent": 25, "third": "H", "third_percent": 29, "fourth": "C", "fourth_percent": 5, "packing": 76}, "nominal_atomic_percent": {"C": 5.0, "H": 29.0, "N": 25.0, "Si": 41.0}, "method": "One cell of this glass, which learned potentials quenched from the melt and DFT then relaxed. One cell's values scatter about the glass's. Springs hindered gas molecules from forming while it was hot, and where there is Si they also hinder any O from bonding to C or H. The density is an input. So fast a quench leaves far more dangling bonds than a real film has, and the composition may really crystallise or unmix. VASP then calculated the cells in r²SCAN+rVV10 at one k-point, without spin. A cell counts as relaxed if no force is over 0.15 eV/Å. A learned potential proposes how the ions follow a strain or a field, and directions in which it slides are pinned. That can leave one cell's modulus a fifth too high. The moduli are Voigt's averages, an upper bound. Neighbours are counted within 0.4 Å of the sum of their covalent radii but not across four-membered rings, and their means are over the atoms other than hydrogen. The mean bond length averages each kind of bond's median, and leaves out bonds to hydrogen. The formation energy is from the elements' crystals and molecules, whose runs had their own cutoff and k-meshes, with no correction. The electrons' responses are plain r²SCAN's. The spectrum is of independent electrons on a finer mesh, with the empty bands raised by HSE06's shift. The index is at 633 nm, from ε∞ in a finite field, with that spectrum's dispersion. A defect's absorption can pull a cell's index below √ε∞.", "check_against_measurements": {"summary": "Against measurements on deposited films, at their measured densities, this method's mean error, and its root-mean-square error in a change, were: Young's modulus 15% high and 31% (9 cases, and 4 with no value); index 31% high and 76% (10 cases, and 7 with no value); dielectric constant κ 4% low and 23% (13 cases, and 1 with no value). Over amorphous materials of all sorts, they were 1% high and 2% for 50 bond lengths, and 1% high and 13% for 53 coordination numbers. The index did no better than predicting no change. No formation energy or thermal conductivity was compared.", "properties": {"Young's modulus": {"bar": "missed, with an error in a change of 31%, against a bar of 22% and 143% for predicting no change", "least_change_taken_as_resolved": "37%"}, "dielectric constant κ": {"bar": "missed, with an error in a change of 23%, against a bar of 15% and 40% for predicting no change", "least_change_taken_as_resolved": "27%"}, "mean bond length": {"bar": "missed, with an error in a change of 2.7% among films, against a bar of 2% and 22% for predicting no change", "least_change_taken_as_resolved": "4%"}, "mean coordination number": {"bar": "missed, with an error in a change of 13% (15% among films), against a bar of 10% and 69% for predicting no change", "least_change_taken_as_resolved": "17%"}}, "failed": {"refractive index": "an error in a change of 76%, against a bar of 3.5% and 18% for predicting no change"}}, "atoms_in_the_cell": {"C": 6, "H": 35, "N": 31, "Si": 50}, "density_g_per_cm3": 1.886, "youngs_modulus_gpa": 71.359, "mean_coordination": 3.598, "mean_bond_length_angstrom": 1.949, "formation_energy_ev_per_atom": -0.397, "pressure_gpa": -1.69, "static_dielectric_constant": 7.404, "refractive_index": 2.483, "bulk_modulus_gpa": 41.427, "shear_modulus_gpa": 29.417, "electronic_dielectric_constant": 5.174, "hse06_gap_between_levels_at_gamma_ev": 0.925, "failures": [], "structure_from_the_learned_potential": {"cubic_cell_side_angstrom": 11.966, "positions_angstrom": {"C": [[3.143, 2.722, 0.877], [6.132, 11.053, 2.47], [4.198, 1.449, 4.014], [4.34, 4.198, 7.114], [11.367, 9.401, 9.491], [9.368, 3.582, 7.94]], "H": [[7.617, 3.565, 0.755], [8.141, 11.65, 4.202], [6.135, 10.899, 3.551], [0.586, 2.731, 4.785], [3.507, 3.55, 6.842], [5.982, 11.67, 6.945], [6.816, 8.146, 3.804], [6.815, 11.855, 2.194], [3.851, 2.205, 4.714], [4.476, 1.542, 7.258], [4.861, 4.593, 3.519], [4.054, 4.773, 7.996], [2.194, 5.685, 9.011], [4.769, 0.693, 4.549], [2.881, 3.189, 1.826], [7.045, 2.054, 8.568], [4.12, 3.071, 0.542], [1.95, 0.699, 8.002], [4.628, 8.677, 3.208], [3.344, 0.982, 3.525], [5.197, 3.572, 7.369], [4.837, 1.914, 3.268], [8.738, 10.614, 1.115], [3.16, 1.641, 1.007], [6.442, 10.143, 1.962], [0.823, 4.648, 3.64], [5.997, 9.82, 5.606], [4.029, 0.931, 10.456], [2.399, 2.983, 0.125], [10.324, 5.05, 5.997], [10.321, 10.074, 2.399], [11.949, 4.53, 7.766], [0.192, 3.215, 1.554], [7.075, 2.379, 2.818], [5.125, 11.316, 2.154]], "N": [[11.569, 0.344, 5.094], [1.523, 0.017, 7.378], [9.124, 8.872, 7.682], [8.96, 0.208, 4.49], [8.617, 7.259, 5.522], [5.447, 4.585, 4.344], [9.915, 2.695, 5.138], [8.659, 5.954, 0.422], [10.139, 3.672, 0.07], [7.666, 2.77, 3.546], [5.958, 6.537, 6.322], [11.525, 7.948, 6.632], [7.791, 4.543, 5.703], [11.74, 0.317, 9.296], [6.344, 8.366, 8.421], [5.21, 9.219, 5.813], [10.204, 1.909, 2.492], [8.021, 7.803, 10.231], [7.77, 5.682, 3.19], [11.659, 2.01, 7.177], [3.654, 7.692, 7.371], [10.446, 4.94, 2.457], [10.004, 9.573, 4.899], [7.986, 3.999, 10.151], [8.184, 6.219, 7.996], [9.131, 1.249, 9.88], [11.411, 3.054, 9.833], [0.563, 5.407, 11.079], [10.508, 11.203, 7.124], [10.029, 5.693, 10.051], [9.229, 7.658, 2.752]], "Si": [[0.919, 8.125, 5.448], [8.56, 11.504, 9.99], [10.338, 8.891, 3.268], [8.301, 2.567, 9.145], [10.846, 1.451, 10.29], [6.462, 10.837, 10.814], [2.726, 10.964, 6.688], [4.65, 0.089, 7.467], [7.152, 4.351, 4.111], [9.335, 3.948, 6.151], [10.839, 8.739, 11.287], [11.545, 0.067, 0.024], [7.991, 7.275, 3.896], [9.291, 6.966, 11.095], [2.537, 8.116, 11.096], [8.003, 7.853, 8.51], [2.536, 8.947, 7.898], [0.756, 11.919, 3.795], [0.416, 7.813, 3.149], [0.113, 5.553, 2.698], [8.861, 5.009, 8.985], [11.107, 4.468, 10.796], [10.182, 11.263, 5.38], [10.694, 3.389, 1.673], [4.037, 8.829, 4.558], [4.777, 5.369, 5.752], [9.927, 10.216, 8.473], [4.651, 7.047, 11.17], [0.787, 8.286, 0.771], [6.371, 8.536, 10.221], [0.476, 10.893, 10.098], [11.808, 0.339, 7.579], [8.504, 4.277, 11.789], [5.335, 8.003, 7.074], [1.196, 5.977, 0.651], [9.107, 1.863, 3.889], [3.037, 7.056, 5.781], [7.619, 6.111, 6.392], [11.326, 0.558, 2.188], [9.098, 6.016, 2.111], [4.518, 11.643, 9.802], [3.457, 6.758, 1.09], [0.286, 8.144, 8.299], [2.718, 10.122, 9.935], [11.468, 2.03, 5.483], [9.838, 8.354, 6.179], [11.187, 3.321, 8.156], [9.637, 10.645, 11.904], [2.031, 10.139, 4.661], [1.236, 6.494, 9.809]]}}, "structure_relaxed_by_dft": {"cubic_cell_side_angstrom": 11.966, "positions_angstrom": {"C": [[2.994, 2.722, 0.583], [6.215, 11.2, 2.817], [4.177, 1.628, 3.985], [4.394, 4.13, 7.157], [11.368, 9.402, 9.517], [9.386, 3.568, 7.927]], "H": [[7.6, 3.536, 0.762], [8.192, 11.587, 4.18], [6.054, 11.505, 3.855], [0.605, 2.738, 4.745], [3.585, 3.445, 6.888], [6.03, 11.59, 6.846], [6.766, 8.119, 3.808], [6.732, 0.021, 2.263], [3.383, 2.274, 4.364], [4.567, 1.482, 7.171], [4.81, 4.419, 3.574], [4.09, 4.692, 8.046], [2.265, 5.702, 9.126], [5.053, 1.716, 4.629], [2.651, 3.208, 1.5], [7.051, 2.024, 8.52], [4.018, 3.026, 0.36], [1.996, 0.667, 8.009], [4.597, 8.611, 3.189], [3.819, 0.599, 3.969], [5.28, 3.536, 7.406], [4.432, 1.926, 2.965], [8.739, 10.683, 1.136], [2.954, 1.64, 0.721], [6.809, 10.285, 2.763], [0.785, 4.588, 3.683], [5.929, 9.859, 5.598], [4.128, 0.966, 10.311], [2.347, 3.009, 11.717], [10.34, 5.034, 5.967], [10.271, 10.025, 2.357], [11.964, 4.547, 7.768], [0.183, 3.193, 1.569], [7.03, 2.322, 2.876], [5.253, 11.022, 2.337]], "N": [[11.599, 0.34, 5.095], [1.564, 0.012, 7.354], [9.142, 8.862, 7.673], [8.982, 0.176, 4.494], [8.6, 7.252, 5.519], [5.434, 4.556, 4.361], [9.925, 2.67, 5.126], [8.643, 5.939, 0.413], [10.127, 3.673, 0.066], [7.655, 2.742, 3.559], [5.953, 6.502, 6.332], [11.533, 7.962, 6.641], [7.791, 4.521, 5.708], [11.762, 0.321, 9.27], [6.364, 8.368, 8.385], [5.203, 9.175, 5.77], [10.184, 1.853, 2.477], [8.022, 7.826, 10.216], [7.745, 5.657, 3.196], [11.679, 2.018, 7.161], [3.66, 7.665, 7.389], [10.396, 4.89, 2.477], [10.014, 9.545, 4.884], [8.005, 3.977, 10.132], [8.2, 6.204, 7.99], [9.137, 1.232, 9.866], [11.412, 3.049, 9.831], [0.559, 5.406, 11.096], [10.547, 11.187, 7.113], [10.036, 5.697, 10.046], [9.211, 7.626, 2.765]], "Si": [[0.932, 8.106, 5.472], [8.561, 11.486, 9.983], [10.319, 8.869, 3.253], [8.307, 2.542, 9.112], [10.856, 1.435, 10.268], [6.428, 10.862, 10.978], [2.75, 10.943, 6.652], [4.71, 0.025, 7.402], [7.138, 4.321, 4.122], [9.346, 3.929, 6.135], [10.784, 8.756, 11.299], [11.546, 0.088, 0.026], [7.954, 7.26, 3.897], [9.279, 6.956, 11.09], [2.484, 8.226, 11.137], [8.024, 7.837, 8.489], [2.563, 8.96, 7.898], [0.792, 11.912, 3.793], [0.398, 7.746, 3.167], [0.056, 5.49, 2.755], [8.88, 4.989, 8.973], [11.098, 4.457, 10.792], [10.219, 11.243, 5.373], [10.675, 3.342, 1.662], [4.006, 8.786, 4.538], [4.773, 5.318, 5.785], [9.923, 10.223, 8.469], [4.705, 7.2, 11.29], [0.739, 8.289, 0.791], [6.417, 8.665, 10.152], [0.486, 10.909, 10.095], [11.85, 0.34, 7.55], [8.484, 4.251, 11.78], [5.338, 7.988, 7.052], [1.075, 5.966, 0.7], [9.103, 1.831, 3.891], [3.042, 7.018, 5.794], [7.615, 6.087, 6.393], [11.304, 0.492, 2.206], [9.066, 5.991, 2.116], [4.591, 11.628, 9.739], [3.379, 6.768, 1.054], [0.304, 8.154, 8.315], [2.741, 10.178, 9.913], [11.495, 2.031, 5.465], [9.84, 8.336, 6.174], [11.212, 3.322, 8.149], [9.625, 10.696, 11.913], [2.007, 10.087, 4.647], [1.247, 6.522, 9.838]]}}, "run_times": ["melt and quenches on learned NEPs in LAMMPS, and an anneal on PET-MAD-S 1.6, 6 runs (122 to 127 atoms): 6,222 to 6,476 s each on 4 vCPUs (AMD EPYC).", "r²SCAN+rVV10 relaxation in VASP, 6 runs (122 to 127 atoms): 825 to 2,055 s each on 16 vCPUs (AMD EPYC, Intel Xeon).", "r²SCAN response to a field in VASP, 4 runs (122 to 127 atoms): 779 to 2,427 s each on 16 vCPUs (AMD EPYC, Intel Xeon).", "r²SCAN response to a field in VASP (again, by damped steps, as the Born charges had missed their sum rule), 3 runs (122 to 127 atoms): 3,155 to 8,214 s each on 16 vCPUs (AMD EPYC).", "r²SCAN+rVV10 force constants in VASP, 4 runs (122 to 127 atoms): 869 to 928 s each on 16 vCPUs (AMD EPYC).", "r²SCAN+rVV10 elastic constants in VASP, 6 runs (122 to 127 atoms): 1,545 to 2,077 s each on 16 vCPUs (AMD EPYC).", "HSE06 levels in VASP, 4 runs (122 to 127 atoms): 114 to 218 s each on 16 vCPUs (AMD EPYC).", "r²SCAN optical spectrum in VASP, 4 runs (122 to 127 atoms): 632 to 1,231 s each on 16 vCPUs (AMD EPYC)."]}